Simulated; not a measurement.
{"formula": "KMg3Pd(AsO4)3", "space_group": "C2/c", "property": "electric field gradients and quadrupole couplings", "method": {"name": "r²SCAN", "program": "dft", "known_error": "In our tests on 74 crystals, 83 quadrupole couplings of various elements lay typically 10% from the measured ones, and within 25% four times in five, though small ones can be far off."}, "notes": ["The gradients are for atoms at rest. Vzz is the tensor's principal value of largest size. A coupling is the size of eQVzz/h, for the isotope's tabulated quadrupole moment Q (Stone, IAEA, INDC(NDS)-0833, 2021). A site's number counts its element's sites in the structure's order.", "The remaining notes are on the crystal's structure and ground state.", "In our tests on compounds of Rh, Ir, Pd, Pt or Au with oxygen or a halogen, the gap in r²SCAN was typically 30 to 50% narrower than HSE06's, which may itself be too wide."], "caution": "Some of these results are doubtful; see the notes after them.", "structure": {"cell": {"a": 12.184, "b": 12.919, "c": 6.73, "beta": 112.71}, "sites": [["K", "4e", 0, 0.0121, 0.25], ["Mg", "4e", 0, 0.7457, 0.25], ["Mg", "8f", 0.2179, 0.1581, 0.6279], ["Pd", "4e", 0, 0.496, 0.25], ["As", "4e", 0, 0.2803, 0.25], ["As", "8f", 0.2375, 0.1156, 0.129], ["O", "8f", 0.0363, 0.2085, 0.4758], ["O", "8f", 0.1058, 0.3726, 0.2696], ["O", "8f", 0.1129, 0.3818, 0.8112], ["O", "8f", 0.1618, 0.1683, 0.8829], ["O", "8f", 0.1853, 0.004, 0.6256], ["O", "8f", 0.2157, 0.1882, 0.3195]], "relaxed_in": "r²SCAN", "starting_structure": "a calculated one from the Materials Cloud three-dimensional crystals database, as copied in the data set Massive Atomic Diversity"}, "values": {"sites": {"K": {"Vzz_1e21_V_per_m2": -3.46, "asymmetry": 0.32, "isotope": "39K", "quadrupole_coupling_size_MHz": 5.04, "highest_NQR_line_MHz": 2.57}, "Mg1": {"Vzz_1e21_V_per_m2": -0.84, "asymmetry": 0.39, "isotope": "25Mg", "quadrupole_coupling_size_MHz": 4.03, "highest_NQR_line_MHz": 1.17}, "Mg2": {"Vzz_1e21_V_per_m2": 0.77, "asymmetry": 0.41, "isotope": "25Mg", "quadrupole_coupling_size_MHz": 3.71, "highest_NQR_line_MHz": 1.08}, "Pd": {"Vzz_1e21_V_per_m2": null}, "As1": {"Vzz_1e21_V_per_m2": 8.39, "asymmetry": 0.32, "Vzz_axis": "along a", "isotope": "75As", "quadrupole_coupling_size_MHz": 63.1, "highest_NQR_line_MHz": 32.1}, "As2": {"Vzz_1e21_V_per_m2": 3.33, "asymmetry": 0.78, "Vzz_axis": "at 75° to its shortest bond (to O)", "isotope": "75As", "quadrupole_coupling_size_MHz": 25.1, "highest_NQR_line_MHz": 13.8}, "O1": {"Vzz_1e21_V_per_m2": 13.5, "asymmetry": 0.18, "isotope": "17O", "quadrupole_coupling_size_MHz": 8.37, "highest_NQR_line_MHz": 2.49}, "O2": {"Vzz_1e21_V_per_m2": -12.0, "asymmetry": 0.83, "isotope": "17O", "quadrupole_coupling_size_MHz": 7.44, "highest_NQR_line_MHz": 2.03}, "O3": {"Vzz_1e21_V_per_m2": 13.0, "asymmetry": 0.74, "isotope": "17O", "quadrupole_coupling_size_MHz": 8.04, "highest_NQR_line_MHz": 2.22}, "O4": {"Vzz_1e21_V_per_m2": 13.0, "asymmetry": 0.3, "isotope": "17O", "quadrupole_coupling_size_MHz": 8.07, "highest_NQR_line_MHz": 2.38}, "O5": {"Vzz_1e21_V_per_m2": 13.5, "asymmetry": 0.14, "isotope": "17O", "quadrupole_coupling_size_MHz": 8.33, "highest_NQR_line_MHz": 2.49}, "O6": {"Vzz_1e21_V_per_m2": 12.8, "asymmetry": 0.22, "isotope": "17O", "quadrupole_coupling_size_MHz": 7.94, "highest_NQR_line_MHz": 2.36}}}, "ground_state": {"method": "r²SCAN", "program": "dft", "energy_above_hull_meV_per_atom": 0, "magnetic_order": "none"}, "notes_on_the_results": {"notes": ["In 10²¹ V/m², Vzz comes out as −27.2 (asymmetry 0.26) at Pd. That isn't given as a value, since it's what is left of large parts that cancel, on which our codes have disagreed.", "By Löwdin's projections, As1's p orbital along the axis of Vzz holds 0.65 electrons, and the two across it 0.67 each on average; As2's p orbital along the axis of Vzz holds 0.67 electrons, and the two across it 0.67 each on average. These counts move charge from anions to cations, so they compare only between sites with like neighbours, and to about 0.03 electron. In our tests an imbalance of under 0.2 electron followed the gradient poorly.", "Where the asymmetry is near 1, Vzz's sign and axis say little."]}, "run_times": {"this_property": ["r²SCAN single point with electric field gradients (40 atoms, 90 k-points): 19 s on 16 vCPUs (AMD EPYC).", "r²SCAN single point (40 atoms, 90 k-points): 33 s on 16 vCPUs (AMD EPYC).", "Together these used 14 vCPU-minutes."]}}